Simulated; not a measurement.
{"formula": "Ca3VPd12", "space_group": "P4/mmm", "property": "electric field gradients and quadrupole couplings", "method": {"name": "r²SCAN", "program": "our DFT code", "known_error": "In our tests on 74 crystals, none a known magnet or with a U, 83 quadrupole couplings lay typically 10% from the measured ones, but small ones can be far off, and in four salts with nearly degenerate d orbitals Fe's Mössbauer splittings were mostly 1.6 to 3 times too large."}, "notes": ["The gradients are for atoms at rest. Vzz is the tensor's principal value of largest size. A coupling is the size of eQVzz/h, for the isotope's tabulated quadrupole moment Q (Stone, IAEA, INDC(NDS)-0833, 2021). A site's number counts its element's sites in the structure's order.", "The gradients are those of the magnetic state, whose order, uneven filling of the orbitals or slight distortion can give a site a gradient or an asymmetry that the structure's symmetry forbids. Where it makes a site's atoms differ, the largest is given. An NQR line leaves out the hyperfine field of that order, which would split it.", "The remaining notes are on the crystal's structure and ground state.", "r²SCAN can give a metal moments that are too large, or that the real one lacks, and can choose the wrong order."], "caution": "Some of these results are doubtful; see the notes after them.", "structure": {"cell": {"a": 4.026, "c": 16.217}, "sites": [["Ca", "1a", 0, 0, 0], ["Ca", "2g", 0, 0, 0.2565], ["V", "1b", 0, 0, 0.5], ["Pd", "1c", 0.5, 0.5, 0], ["Pd", "1d", 0.5, 0.5, 0.5], ["Pd", "2h", 0.5, 0.5, 0.2587], ["Pd", "4i", 0, 0.5, 0.1292], ["Pd", "4i", 0, 0.5, 0.3891]], "relaxed_in": "r²SCAN", "starting_structure": "a calculated one from the Alexandria database"}, "values": {"sites": {"Ca1": {"Vzz_1e21_V_per_m2": -0.02}, "Ca2": {"Vzz_1e21_V_per_m2": 0.22, "asymmetry": 0.0, "isotope": "43Ca", "quadrupole_coupling_size_MHz": 0.215, "highest_NQR_line_MHz": 0.046}, "V": {"Vzz_1e21_V_per_m2": -1.53, "asymmetry": 0.0, "Vzz_axis": "along c", "isotope": "51V", "quadrupole_coupling_size_MHz": 1.93, "highest_NQR_line_MHz": 0.413}, "Pd1": {"Vzz_1e21_V_per_m2": -10.3, "asymmetry": 0.0, "isotope": "105Pd", "quadrupole_coupling_size_MHz": 165, "highest_NQR_line_MHz": 49.5}, "Pd2": {"Vzz_1e21_V_per_m2": -5.44, "asymmetry": 0.0, "isotope": "105Pd", "quadrupole_coupling_size_MHz": 86.8, "highest_NQR_line_MHz": 26.0}, "Pd3": {"Vzz_1e21_V_per_m2": -9.35, "asymmetry": 0.0, "isotope": "105Pd", "quadrupole_coupling_size_MHz": 149, "highest_NQR_line_MHz": 44.8}, "Pd4": {"Vzz_1e21_V_per_m2": -8.43, "asymmetry": 0.22, "isotope": "105Pd", "quadrupole_coupling_size_MHz": 134, "highest_NQR_line_MHz": 40.0}, "Pd5": {"Vzz_1e21_V_per_m2": -8.32, "asymmetry": 0.1, "isotope": "105Pd", "quadrupole_coupling_size_MHz": 133, "highest_NQR_line_MHz": 39.7}}}, "ground_state": {"method": "r²SCAN", "program": "our DFT code", "energy_above_hull_meV_per_atom": 36, "magnetic_order": "antiferromagnetic"}, "notes_on_the_results": {"notes": ["At V, a coarser mesh of k-points changes the gradient by 10%.", "By Löwdin's projections, V's d orbitals hold 3.65 electrons, and dxy + dx²−y² − (dxz + dyz)/2 − dz² is −0.09, with z along the axis of Vzz. These counts move charge from anions to cations, so they compare only between sites with like neighbours, and to about 0.03 electron. A positive imbalance makes Vzz more positive, but uneven p orbitals, which aren't counted, often outweigh it.", "The gradient at Pd1, Pd2, Pd3, Pd4 and Pd5 is what is left of large parts that cancel. In our repeats of gradients over 0.3 × 10²¹ V/m² that passed our other checks, our DFT code's and VASP's sizes differed by over a quarter at 3 of 36 sites of Pd and 12 of 55 of Pt.", "At Ca1, Ca2, Pd1, Pd2, Pd3, Pd4 and Pd5, a coarser mesh of k-points may change the gradient by up to a quarter, or by 0.04 × 10²¹ V/m² where it is small.", "At Ca1 the asymmetry comes out as 0.00, and 43Ca's coupling and highest NQR line as 0.02 and 0.004 MHz. Only Vzz is given as a value, and it shows only that the gradient is near zero, since in a metal so small a one may be mostly the k-mesh's noise."]}, "run_times": {"this_property": ["Our DFT code, r²SCAN single point with electric field gradients, 2 runs (32 atoms, spin-polarised): 77 s (100 k-points) and 1.7 min (196 k-points) on 16 vCPUs (AMD EPYC).", "Our DFT code, r²SCAN single point (32 atoms, 324 k-points, spin-polarised): 4.3 min on 16 vCPUs (Intel Xeon).", "Together these used 1.9 vCPU-hours."]}}